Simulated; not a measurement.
{"formula": "BaMgSn", "space_group": "P6_3/mmc", "property": "Bader charges", "method": {"name": "r²SCAN, with Bader's analysis of the density", "program": "our DFT code", "known_error": "In our tests on over 100 crystals, our DFT code's and VASP's mean charges of an element differed by 0.01 e in the median, and by about 0.3 e at most, in perchlorates, where our DFT code's match a calculation with all the electrons."}, "notes": ["A Bader charge is not an oxidation state: in a salt it's usually smaller, and in an alloy it also counts how the atoms share the space.", "Our own script averages the atoms' charges, and gives any maximum of the density on a bond between two like atoms of a non-metal or metalloid to those atoms.", "The values leave out spin–orbit coupling."], "caution": "The crystal's structure or ground state is in some doubt; see the notes after the results.", "structure": {"cell": {"a": 4.956, "c": 19.995}, "sites": [["Ba", "2a", 0, 0, 0], ["Ba", "2b", 0, 0, 0.25], ["Mg", "4f", "1/3", "2/3", 0.1222], ["Sn", "4f", "1/3", "2/3", 0.623]], "relaxed_in": "r²SCAN", "starting_structure": "a calculated one from the Alexandria database"}, "values": {"mean_charges_e": {"Ba": 1.24, "Mg": 1.28, "Sn": -2.53}, "mean_basin_volumes_Å3": {"Ba": 32.2, "Mg": 12.1, "Sn": 62.1}}, "ground_state": {"method": "r²SCAN", "program": "our DFT code", "energy_above_hull_meV_per_atom": 91, "magnetic_order": "none"}, "notes_on_the_results": {"notes": ["The remaining notes are on the crystal's structure and ground state.", "The crystal lies 91 meV per atom above another structure of this formula, in space group P4/nmm.", "In r²SCAN, a gap as narrow as this crystal's is often half the real one, or less.", "Spin–orbit coupling takes the ground state's density of states at the Fermi level from 0.00 to 0.08 per eV per atom."]}, "run_times": {"this_property": ["Our DFT code, r²SCAN single point with Bader charges (12 atoms, 300 k-points): 38 s on 4 vCPUs (Intel Xeon)."]}}